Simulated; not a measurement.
{"material": "rock-salt SrO with 1 Be for Sr in 16 formula units, stress-free", "wanted": "its energy against competing phases", "series": ["rock-salt MO with 1 Be for M in 16 formula units, stress-free: M changes", "rock-salt SrO with n times 1 Be for Sr, with its cations in a quasi-random order, stress-free: the share changes", "rock-salt SrO with 1 M for Sr in 16 formula units, stress-free: M changes"], "method": "Plane-wave PAW DFT in VASP 6.6.1 (a patched build, r10), at 0 K and without spin, in a neutral periodic cell, Sr₁₅BeO₁₆. It has a cutoff of 600 eV, mostly the GW potentials, a correction for Pulay stress, and 16 k-points, moved a quarter of a step off Γ. The learned potential PET-MAD searched for distortions from 34 shaken starts, and PBEsol relaxed its lowest minimum. Each functional relaxed the atoms and the lattice itself, and went on downhill wherever a vibration at Γ was unstable, alone or with a strain, whose stiffness was taken from the learned potential. So only distortions with this cell's period were tried. Each other phase has its own search and relaxations, in a cell and on a k-mesh of its own. The wurtzite cell had no test of its vibrations in DFT. HSE06's energies are for the r²SCAN+rVV10 structures, as PBEsol's on a fine k-mesh plus the hybrid's change from it on a coarse one.", "definitions": "A formula unit is that of the undoped host, SrO, with its share of any added or missing atoms. Energies have no zero-point or thermal part, and no surfaces. A cell's framework is the bonds of the cations on Sr's sites, up to 1.3 times each one's mean length. The cell counts as its phase while it keeps most of the ideal framework's bonds, gains few others, and keeps roughly its shape, so it may be tilted, distorted, or rebuilt around a dopant. Coordinations are Hoppe's effective ones. Wurtzite includes its flattened form, in which each atom has five bonds. Other compounds of these elements, which weren't tried, may lie lower.", "known_errors": ["Against measurements, where the first method is judged by marks that were set beforehand.", "Whether (Be,Mg)O films grow as rock salt or as wurtzite, in r²SCAN+rVV10, PBEsol, the LDA and HSE06: it's right in 2, 2, 2 and 2 of 2 (mark 100%). That passes.", "No energy of splitting has a check against measurements.", "In four cases, finer k-meshes moved these energies by up to 1.5 meV per formula unit (6% of that difference), and HSE06's by up to 4 meV (1% of that one).", "A doped cell is one arrangement, and not an average over them. So the arrangement, and the cell's shape, can decide the sign of a change, and of a trend with the share.", "The learned potential slightly favours polar forms. Of the first 135 cells that were searched again from another seed, two ended lower, by 1 and 4 meV per formula unit. "], "a_formula_unit_could_split_into": {"rock-salt SrO": 0.937, "wurtzite BeO": 0.063}, "the wurtzite phase's energy over the rock-salt one's, in meV per formula unit": {"r²SCAN+rVV10": 196.7, "PBEsol": 135.4, "LDA": 172.9, "HSE06": 113.6, "methods_agree_on_the_sign": "yes"}, "its energy over the compounds into which it could split, in meV per formula unit": {"r²SCAN+rVV10": 128.6, "PBEsol": 117.0, "LDA": 124.8, "HSE06": 120.0, "methods_agree_on_the_sign": "yes"}, "changes": {"from": "rock-salt SrO, stress-free", "the wurtzite phase's energy over the rock-salt one's, in meV per formula unit": {"r²SCAN+rVV10": -18.1, "PBEsol": -12.2, "LDA": -13.9, "HSE06": -13.3, "methods_agree_on_the_sign": "yes"}}, "each_phase_in_r²SCAN+rVV10": {"rock-salt": {"space_group": "R3m", "a_b_c_A": [5.115, 5.115, 5.115], "volume_per_formula_unit_A3": 33.44, "mean_bond_A_and_coordination": {"Sr": [2.552, 5.8], "Be": [1.622, 3.0]}, "framework's_bonds": {"ideal": 96, "lost": 3, "new": 0}, "largest_shift_from_an_ideal_site_A": 1.2, "HSE06_gap_eV": 4.95}, "wurtzite": {"space_group": "P1", "a_b_c_A": [4.249, 4.304, 5.105], "volume_per_formula_unit_A3": 39.2, "mean_bond_A_and_coordination": {"Sr": [2.476, 4.7], "Be": [1.614, 3.0]}, "framework's_bonds": {"ideal": 64, "lost": 1, "new": 15}, "largest_shift_from_an_ideal_site_A": 0.8, "HSE06_gap_eV": 3.98}, "rock-salt SrO": {"space_group": "Fm-3m", "a_b_c_A": [5.142, 5.142, 5.142], "volume_per_formula_unit_A3": 33.99, "mean_bond_A_and_coordination": {"Sr": [2.571, 6.0]}, "framework's_bonds": {"ideal": 48, "lost": 0, "new": 0}, "largest_shift_from_an_ideal_site_A": 0.0, "HSE06_gap_eV": 4.81}, "wurtzite BeO": {"space_group": "P6_3mc", "a_b_c_A": [2.691, 2.691, 4.37], "volume_per_formula_unit_A3": 13.7, "mean_bond_A_and_coordination": {"Be": [1.645, 4.0]}, "framework's_bonds": {"ideal": 16, "lost": 0, "new": 0}, "largest_shift_from_an_ideal_site_A": 0.03, "HSE06_gap_eV": 9.6}}, "run_times": ["a search with the learned potential PET-MAD, 4 runs (8 to 32 atoms): 34 to 142 s each on 16 vCPUs (AMD EPYC).", "PBEsol relaxation in VASP, 4 runs (32 atoms): 126 to 568 s each on 32 vCPUs (AMD EPYC, Intel Xeon).", "PBEsol forces on displaced atoms in VASP, 3 runs (32 atoms): 1,745 to 2,240 s each on 32 vCPUs (AMD EPYC).", "r²SCAN+rVV10 relaxation in VASP, 2 runs (32 atoms): 937 to 1,429 s each on 32 vCPUs (AMD EPYC).", "PBEsol permittivity and Born charges by perturbation theory in VASP, 2 runs (32 atoms): 2,027 to 2,125 s each on 32 vCPUs (AMD EPYC).", "r²SCAN+rVV10 forces on displaced atoms in VASP, 2 runs (32 atoms): 1,232 to 1,366 s each on 32 vCPUs (AMD EPYC, Intel Xeon).", "r²SCAN+rVV10 relaxation under constant forces in VASP, 2 runs (32 atoms): 1,331 to 1,751 s each on 32 vCPUs (AMD EPYC).", "r²SCAN+rVV10 levels on a fine mesh in VASP (32 atoms): 756 s on 32 vCPUs (AMD EPYC).", "PBEsol relaxation under constant forces in VASP, 2 runs (32 atoms): 283 to 480 s each on 32 vCPUs (AMD EPYC, Intel Xeon).", "PBEsol levels on a fine mesh in VASP, 3 runs (32 atoms): 328 to 495 s each on 32 vCPUs (AMD EPYC, Intel Xeon).", "LDA relaxation in VASP, 2 runs (32 atoms): 226 to 721 s each on 32 vCPUs (AMD EPYC, Intel Xeon).", "LDA forces on displaced atoms in VASP (32 atoms): 903 s on 32 vCPUs (AMD EPYC).", "LDA permittivity and Born charges by perturbation theory in VASP (32 atoms): 2,602 s on 32 vCPUs (Intel Xeon).", "LDA relaxation under constant forces in VASP, 2 runs (32 atoms): 362 to 409 s each on 32 vCPUs (AMD EPYC).", "LDA levels on a fine mesh in VASP (32 atoms): 307 s on 32 vCPUs (Intel Xeon).", "HSE06 single point in VASP, 4 runs (8 to 32 atoms): 30 to 1,975 s each on 32 vCPUs (AMD EPYC, Intel Xeon).", "dielectric-dependent hybrid single point in VASP (32 atoms): 2,332 s on 32 vCPUs (AMD EPYC).", "PBEsol relaxation in VASP, 4 runs (8 to 16 atoms): 9 to 211 s each on 16 vCPUs (AMD EPYC).", "PBEsol forces on displaced atoms in VASP (16 atoms): 356 s on 16 vCPUs (AMD EPYC).", "r²SCAN+rVV10 relaxation in VASP, 2 runs (8 to 16 atoms): 57 to 925 s each on 16 vCPUs (AMD EPYC, Intel Xeon).", "PBEsol permittivity and Born charges by perturbation theory in VASP (16 atoms): 752 s on 16 vCPUs (AMD EPYC).", "r²SCAN+rVV10 forces on displaced atoms in VASP (16 atoms): 888 s on 16 vCPUs (AMD EPYC).", "LDA relaxation in VASP, 2 runs (8 to 16 atoms): 5 to 299 s each on 16 vCPUs (AMD EPYC, Intel Xeon).", "LDA forces on displaced atoms in VASP (16 atoms): 158 s on 16 vCPUs (Intel Xeon).", "PBEsol levels on a fine mesh in VASP, 2 runs (8 to 16 atoms): 25 to 141 s each on 16 vCPUs (AMD EPYC, Intel Xeon)."]}